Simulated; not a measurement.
{"property": "core-level binding energies and their shifts (XPS)", "surface": "amorphous SiO₂ with 4.1 OH per nm²", "species": "HNMe2 (dimethylamine), adsorbed whole. No atom of it is within bonding distance of the surface. It accepts 1 hydrogen bond.", "structure_from": "r²SCAN+rVV10 in our DFT code relaxed it, after a search with a learned potential. It's the lowest structure found in which the adsorbate stays whole, but the search also met a lower product of a reaction. In that functional it lies at -0.96 eV from the clean slab and the free adsorbate.", "series": ["Core levels after adsorption of ammonia and the methylamines on amorphous SiO₂ with 4.1 OH per nm², changing the number of methyl groups", "Core levels after adsorption of the secondary amines on amorphous SiO₂ with 4.1 OH per nm², changing the alkyl groups", "Core levels after adsorption of HNMe2 on hydroxylated amorphous oxides, changing the oxide", "Core levels after adsorption of HNMe2 on hydroxylated SiO₂, changing its form and face", "Core levels after adsorption of HNMe2 on the metals, nitrides and oxides that meet in selective deposition, changing the surface", "Core levels after adsorption of HNMe2 on amorphous SiO₂, changing how the surface is ended"], "slab": "The slab was cut from a glass that the learned potential PET-MAD-S 1.6 quenched from the melt, and that r²SCAN+rVV10 relaxed to zero stress. Its lower part is held, and the cut bonds there are capped with H or OH. That potential chose which silanols to condense, and annealed the top, and r²SCAN+rVV10 then chose among several forms. Here its cell has 60 O, 29 Si, 19 H, 2 C and N in all, on 1.45 nm², which makes 0.69 of the added species per nm². This is one patch of 1.5 nm² of one glass, whose sites differ from each other and from other patches'. It has strained small rings, and hollows about 5 Å deep. The clean face is metastable, as a rearranged form of a slab of 101 atoms lies about 1.6 eV lower in r²SCAN+rVV10.", "definition": "A binding energy is the energy that takes one electron out of that atom's core shell, with the other electrons relaxed and the nuclei held, as in the main line of an X-ray photoelectron spectrum (XPS). It counts from the clean face's vacuum level, with the substrate's own lines held where they are on the clean face, as spectra are aligned in practice. A measured spectrum counts from the sample's Fermi level, and so lies several eV lower, so it's the distances between the lines here, the substrate's included, that compare with one. A shift is this line less the other, so that a positive one is a higher binding energy. Its initial-state part is the change in the depth of the shell's Kohn–Sham level without a hole, and its final-state part is the rest, which is negative where the hole is better screened. Satellites, multiplets and vibrations are left out.", "method": "Plane-wave PAW DFT in VASP 6.6.1, in r²SCAN, HSE06 and PBEsol, all on that one structure, with a cutoff of 450 eV, real-space projectors, Gaussian smearing of 0.05 eV, the Γ point, and the Coulomb kernel cut off across the vacuum. The PAW files are O, Si_GW, H, C and N_GW. Each energy is the difference of two self-consistent total energies, with and without the hole (ΔSCF). The hole is spherical and has no spin, and the rest of the core is frozen. The runs have no spin. The electron leaves the slab. Our own classical correction turns the thin slab, with a hole in every cell, into a thick solid with one hole. It treats the hole as a charge in a layered dielectric (after Komsa and Pasquarello, Phys. Rev. Lett. 110, 095505, 2013), whose permittivity is the slab's own answer to a field in r²SCAN. With a hole the bands' fillings are held, with few or no empty bands, so VASP's warnings of too few bands and of their order are expected. The energy is minimised until a step gains under 3 meV, or for at most 16 steps (twice, if those still gain over 30), in PBEsol from the ground state's orbitals, and then in each other functional from the last one's. That aims at the state which grows out of the ground state, though where the hole pulls an empty level down, electrons can drift into it. Charges are Bader's, from critic2, and count the hole's own. They're only a rough guide to a shift, since a hole makes its atom's basin swell, and the border between two atoms of one element moves easily. So a species' gain of Bader electrons overstates what the hole draws from the slab, most of all where its atom is bonded to the surface. A bond here is a distance within about 0.4 Å of the sum of two covalent radii.", "scale": "The calculation gives only differences, so each functional is made to match one measured line of each element, which no shift depends on: N 1s at 405.52 eV in NH3 gas (as given by Jana and Herbert, 2023); C 1s at 290.84 eV in CH4 gas (as given by Wang and Chong, 2025); O 1s at 539.9 eV in H2O gas (as given by Ozaki et al., 2016); Si 2p3/2 at 107.1 eV in SiH4 gas (our estimate from the 107.3 eV that Ozaki et al., 2016 give for Si 2p, which we take for the doublet's centre).", "known_errors": "Our lab check was on OH, water and small molecules on oxides, half of them on TiO₂. r²SCAN missed 14 measured shifts between two lines of one element in one sample by 0.30 eV on average, or 11% of their mean size (HSE06 by 0.31 eV and PBEsol by 0.29 eV), and by 1.1 at most, and had the right sign in 14 of the 14 of 0.2 eV or more. It missed 4 distances between lines of unlike elements by 0.34 eV on average, or 0.16% (HSE06 by 0.26 eV and PBEsol by 0.53 eV), and by 0.5 at most. That met our own marks. It had no case like this one, with such a species on this sort of substrate, so these values' errors may be larger. On the molecules by which we chose the PAW files, r²SCAN's shifts differed on average from those of all-electron PySCF, whose whole core relaxes, by 0.04 eV for N (1%; 8 molecules; 0.02 eV in the final-state part alone), 0.05 eV for C (1%; 10 molecules; 0.03 eV in the final-state part alone), 0.03 eV for O (2%; 8 molecules; 0.05 eV in the final-state part alone) and 0.18 eV for Si (7%; 6 molecules; 0.11 eV in the final-state part alone). In tests on a few insulators and semiconductors, a line moved by 0.03 eV on average and 0.16 at most with the holes twice as far apart, at the same coverage (21 holes, in PBEsol); by 0.03 eV on average and 0.10 at most with a thicker slab (9 holes, in PBEsol); by 0.01 eV on average and 0.08 at most with a finer k-mesh (15 holes, in PBEsol); by 0.03 eV on average and 0.13 at most with a cutoff of 600 eV and exact projectors (9 holes, in r²SCAN). Between our thin slabs of one compound, the distance of the substrate's own lines from each other varies by up to about 0.4 eV (0.7 in SrTiO₃). No shift of a surface species from a free molecule was checked against measurements, and such a one also has the error of the face's vacuum level. The lines are for this coverage, and include the field of the species in the other cells. In three PBEsol tests outside metals, a quarter of the coverage moved a line by 0.14 to 0.37 eV, or 14 to 27% of the species' change to the vacuum level. A line also depends on its structure: bonds 0.02 Å shorter moved one molecule's Hf 4f by 0.22 eV.", "substrate": {"about": "Its own lines are of a hole on one atom near the clean slab's middle, which is only 5 Å under its outermost atoms, moved by their initial-state shifts to the mean of that element's atoms there.", "binding_energy_eV": {"Si 2p3/2": {"r²SCAN": 108.86, "HSE06": 108.91, "PBEsol": 108.59}, "O 1s": {"r²SCAN": 538.2, "HSE06": 538.17, "PBEsol": 538.16}}, "standard_deviation_of_those_atoms'_levels_in_r²SCAN_eV": {"Si": 0.18, "O": 0.16}, "electronic_permittivity_in_the_slab's_middle_in_r²SCAN": 2.3, "change_of_the_vacuum_level_from_the_clean_face's_in_r²SCAN_eV": -0.4}, "lines": [{"line": "N 1s", "atom": "N1", "which_is": "N in HNMe2 (which has no bond to the surface), bonded to H and 2 C", "atoms_like_it_with_itself": 1, "bond_lengths_ang": {"H": [1.02], "C": [1.47, 1.47]}, "hydrogen_bonds": ["accepted from O, 1.50 Å from the H"], "height_over_the_clean_face's_outermost_heavy_atom_ang": 0.5, "binding_energy_eV": {"r²SCAN": 405.87, "HSE06": 405.92, "PBEsol": 405.94}, "shifts": [{"from": "free HNMe2's N bonded to H and 2 C", "eV": {"r²SCAN": 1.01, "HSE06": 1.04, "PBEsol": 0.98}, "initial-state_part_in_r²SCAN_eV": 1.9, "final-state_part_in_r²SCAN_eV": -0.89}], "in_r²SCAN": {"bader_charge_without_and_with_the_hole_e": [-1.15, -1.16], "species'_gain_of_bader_electrons_with_the_hole": 0.12, "correction_for_the_hole's_images_already_included_eV": 2.4}}, {"line": "C 1s", "atom": "C2", "which_is": "C in HNMe2 (which has no bond to the surface), bonded to 3 H and N", "atoms_like_it_with_itself": 2, "bond_lengths_ang": {"H": [1.09, 1.09, 1.1], "N": [1.47]}, "height_over_the_clean_face's_outermost_heavy_atom_ang": -0.4, "binding_energy_eV": {"r²SCAN": 291.45, "HSE06": 291.47, "PBEsol": 291.39}, "shifts": [{"from": "free HNMe2's C bonded to 3 H and N", "eV": {"r²SCAN": 0.05, "HSE06": 0.06, "PBEsol": -0.01}, "initial-state_part_in_r²SCAN_eV": 0.87, "final-state_part_in_r²SCAN_eV": -0.82}], "in_r²SCAN": {"bader_charge_without_and_with_the_hole_e": [0.28, -0.77], "species'_gain_of_bader_electrons_with_the_hole": 0.08, "range_of_the_like_atoms'_initial-state_shifts_from_this_one_eV": [0.0, 0.19], "correction_for_the_hole's_images_already_included_eV": 2.33}}], "agreement_of_the_functionals": {"shifts_whose_sign_they_agree_on": 1, "shifts_whose_sign_they_disagree_on": 0, "other_shifts_within_0.1_eV_of_zero_in_one_or_more": 1, "their_mean_span": "0.07 eV, or 12% of the shifts' mean size"}, "structure": {"about": "In Å, with z along the outward normal. The atoms with lines are numbered, and the rest of the species and the slab's nearest atoms follow.", "cell_ang": [[12.048, 0.0, 0.0], [-0.184, 12.041, 0.0], [0.0, 0.0, 22.0]], "atoms": ["N1 0.00 0.00 0.00", "C2 0.52 -1.09 -0.83", "C 0.99 1.07 0.19", "H 0.56 1.86 0.81", "H 1.92 0.70 0.64", "H 1.23 1.50 -0.78", "H -0.24 -0.38 0.91", "H -0.23 -1.87 -0.94", "H 1.43 -1.53 -0.41", "H 0.76 -0.69 -1.82", "H -1.27 0.62 -0.52", "O -2.18 -3.36 -0.80", "O 0.41 0.42 -4.00", "O -2.16 1.12 -0.84", "O 0.69 3.01 -2.94", "H -2.63 -2.99 -0.04", "O 0.68 -2.25 -4.41", "O -1.12 3.58 -1.22", "Si 0.02 -0.85 -4.97", "O -2.60 -2.36 -3.22", "Si -0.11 1.97 -3.91", "Si -0.11 4.28 -2.28", "Si -3.06 -3.49 -2.16"]}, "run_times": ["the ground state of a slab in VASP, in PBEsol and then r²SCAN and then HSE06, with its answer to a field (111 atoms): 857 s on 16 vCPUs (Intel Xeon).", "a core hole of a slab in VASP, in PBEsol and then r²SCAN and then HSE06, 2 runs (111 atoms): 425 to 455 s each on 16 vCPUs (AMD EPYC, Intel Xeon)."]}